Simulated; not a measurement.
{"formula": "TbFe2Si2", "space_group": "I4/mmm", "property": "surface energy and work function", "of": {"face": "(0 0 1)", "terminations": ["Si, with 2 Fe at 1.42 Å beneath it as cut", "Tb, with Si at 1.20 Å beneath it as cut"]}, "method": {"name": "r²SCAN on a slab", "program": "our DFT code", "known_error": "In our r²SCAN tests on four faces of Fe and Ni, work functions were 0.25 to 1.0 eV too low, and Fe's mean surface energy matched measurement; other magnets' are untested."}, "notes": ["The slab was started in the crystal's magnetic order, and no other was tried at the face.", "The surface stress is rough: in our test on one face of a metal, it went from 0.8 to 1.9 N/m with the mesh and the thickness.", "The moments are sizes, for each element's outermost atoms, however deep those lie. Each is within a sphere whose radius is about 0.4 of its atom's shortest bond, so a change in that bond at the face changes the value by that alone.", "The cut breaks 26.7 Tb–Fe (3.25 Å), 26.7 Tb–Si (2.99 Å) and 6.7 Si–Si (2.39 Å) bonds per nm², for the two new faces together.", "The slab's two sides differ, so its energy and stress are their means, and any pair of numbers is in the order of the terminations.", "The slab is bare and stoichiometric. A learned potential (PET-OMat) chose its cut and starting positions, from which r²SCAN relaxed it, with its middle held. A reconstruction may have been missed, and no other thickness was tried.", "The remaining notes are on the crystal's structure and ground state.", "Tb is calculated as trivalent, with its 4f electrons held in the core, so their moment and levels are left out. Its PAW file is pslibrary's, regenerated with an added f projector that was set by agreement with VASP.", "r²SCAN can give a metal moments that are too large, or that the real one lacks, and can choose the wrong order."], "structure": {"cell": {"a": 3.87, "c": 10.448}, "sites": [["Tb", "2a", 0, 0, 0], ["Fe", "4d", 0, 0.5, 0.25], ["Si", "4e", 0, 0, 0.3855]], "relaxed_in": "r²SCAN", "starting_structure": "a calculated one from the Materials Project", "slab": {"atoms": 15, "thickness_A": 15.7, "surface_cell": {"a": 3.87, "b": 3.87, "gamma": 90.0}}}, "values": {"mean_surface_energy_J_per_m2": 2.0, "work_function_eV": [4.59, 2.58], "mean_tensile_surface_stress_averaged_over_directions_N_per_m": 0.6, "outer_atoms_move_out_from_slab_middle_A": [{"Si": -0.25}, {"Tb": -0.23}], "moment_within_spheres_of_topmost_atoms_μB": [{"Fe": 2.03}, {"Fe": 2.69}], "their_moment_within_spheres_in_the_crystal_μB": [{"Fe": 2.61}, {"Fe": 2.61}]}, "ground_state": {"method": "r²SCAN", "program": "our DFT code", "energy_above_hull_meV_per_atom": 0, "magnetic_order_without_4f_moments": "ferromagnetic"}, "notes_on_the_results": {"notes": ["Another cut of this face gives 2.11 J/m²."]}, "run_times": {"this_property": ["The learned potential PET-OMat, first guess at the structure, which DFT may not use (5 atoms): 14 s on 4 vCPUs (AMD EPYC).", "The learned potential PET-OMat, screening and relaxations of candidate slabs, 3 runs (at most 96 atoms): from 30 s (1 face) to 2.2 min (12 faces) on 16 vCPUs (AMD EPYC), summing to 3.4 min.", "Our DFT code, r²SCAN relaxation in a fixed cell, 5 runs (spin-polarised, cell with vacuum): from 35 s (15 atoms, 100 k-points, 5 steps) to 2.1 min (25 atoms, 50 k-points, 6 steps) on 16 vCPUs (AMD EPYC), summing to 7.0 min.", "Our DFT code, r²SCAN single point, 8 runs (spin-polarised): from 25 s (10 atoms, 1,260 k-points) to 2.4 min (30 atoms, 70 k-points, cell with vacuum) on 16 vCPUs (AMD EPYC), summing to 9.6 min.", "Our DFT code, r²SCAN single point, 2 runs (5 atoms, 2,548 k-points, spin-polarised): 53 s to 1.9 min each on 4 vCPUs (AMD EPYC).", "Together these used 5.5 vCPU-hours.", "These runs were for 5 cuts of its faces together."]}}